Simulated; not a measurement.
{"formula": "C20H10Br2N2", "space_group": "C2/c", "property": "Bader charges", "method": {"name": "r²SCAN+rVV10, with Bader's analysis of the density", "program": "our DFT code", "known_error": "In our tests on over 100 crystals, our DFT code's and VASP's mean charges of an element differed by 0.01 e in the median, and by about 0.3 e at most, in perchlorates, where our DFT code's match a calculation with all the electrons."}, "notes": ["Sites are numbered by element in the order of the structure's list, and are given only where an element's atoms differ by 0.05 e or more.", "A Bader charge is not an oxidation state: in a salt it's usually smaller, and in an alloy it also counts how the atoms share the space.", "Our own script averages the atoms' charges, and gives any maximum of the density on a bond between two like atoms of a non-metal or metalloid to those atoms."], "caution": "The crystal's structure or ground state is in some doubt; see the notes after the results.", "values": {"mean_charges_e": {"C": 0.1, "H": 0.07, "N": -1.26, "Br": -0.05}, "charges_of_unlike_sites_e": {"C1": -0.08, "C2": 0.56, "C3": 0.6, "C4": 0.0, "C5": 0.03, "C6": -0.02, "C7": -0.03, "C8": -0.02, "C9": -0.04, "C10": -0.03, "H1": 0.06, "H2": 0.05, "H3": 0.04, "H4": 0.08, "H5": 0.1}, "mean_basin_volumes_Å3": {"C": 9.9, "H": 6.4, "N": 15.2, "Br": 36.1}}, "structure": {"cell": {"a": 3.831, "b": 26.486, "c": 14.615, "beta": 96.32}, "sites": [["C", "8f", 0.0607, 0.1852, 0.2058], ["C", "8f", 0.0665, 0.094, 0.2063], ["C", "8f", 0.0683, 0.0079, 0.2062], ["C", "8f", 0.0701, 0.0859, 0.7055], ["C", "8f", 0.1248, 0.1405, 0.1633], ["C", "8f", 0.1356, 0.0397, 0.6622], ["C", "8f", 0.1454, 0.1308, 0.6603], ["C", "8f", 0.1682, 0.416, 0.4675], ["C", "8f", 0.2274, 0.3701, 0.4247], ["C", "8f", 0.2354, 0.4605, 0.4238], ["H", "8f", 0.0674, 0.4172, 0.5339], ["H", "8f", 0.1071, 0.1669, 0.6922], ["H", "8f", 0.1739, 0.3348, 0.4581], ["H", "8f", 0.1934, 0.4967, 0.4549], ["H", "8f", 0.2185, 0.1401, 0.096], ["N", "8f", 0.1346, 0.0506, 0.1642], ["Br", "8f", 0.1418, 0.2458, 0.1438]], "relaxed_in": "r²SCAN+rVV10", "starting_structure": "a measured one from the Crystallography Open Database"}, "ground_state": {"method": "r²SCAN+rVV10", "program": "our DFT code", "energy_above_hull_meV_per_atom": 288, "magnetic_order": "none"}, "notes_on_the_results": {"notes": ["The remaining notes are on the crystal's structure and ground state.", "In our tests on crystals of molecules, so narrow a gap in r²SCAN+rVV10 was typically 25 to 40% narrower than HSE06's, which may itself be too narrow."]}, "run_times": {"this_property": ["Our DFT code, r²SCAN+rVV10 single point with Bader charges (68 atoms, 80 k-points): 51 s on 16 vCPUs (Intel Xeon)."]}}